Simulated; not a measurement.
{"formula": "Ge7Si25", "space_group": "P1", "property": "surface energy and band edges", "of": {"face": "(0 2 -3)", "terminations": ["Ge2Si14, with Ge5Si11 at 0.79 Å beneath it as cut", "Ge5Si11, with Ge2Si14 at 0.79 Å beneath it as cut"]}, "method": {"name": "r²SCAN on a slab, with HSE06 for the band edges that are marked so", "program": "dft", "known_error": "In our tests on ten faces, ionisation energies were on average 0.4 eV off in HSE06 and 0.8 in r²SCAN, and up to 1.1 and 1.7 too low (MgO), and seven faces' affinities 0.3 and 0.4 eV off on average, and up to 0.9 and 1.2; the surface energy is untested."}, "notes": ["The band edges given are the crystal's own.", "Broken Ge–Si and Si–Si bonds may be left dangling, and a face that rebonds can have a far lower energy and other band edges.", "The surface stress is rough: in our test on one face of a metal, it went from 0.8 to 1.9 N/m with the mesh and the thickness.", "The cut breaks 4.3 Si–Si (2.35 to 2.37 Å) and 3.4 Ge–Si (2.39 to 2.40 Å) bonds per nm², for the two new faces together.", "The slab's two sides differ, so its energy and stress are their means, and any pair of numbers is in the order of the terminations.", "The slab is bare and stoichiometric. A learned potential (PET-OMat) chose its cut and starting positions, from which r²SCAN relaxed it, with its middle held. A reconstruction may have been missed."], "caution": "Some of these results are doubtful; see the notes after them.", "values": {"mean_surface_energy_J_per_m2": 1.51, "ionisation_energy_eV": [5.0, 5.02], "electron_affinity_eV": [4.27, 4.29], "ionisation_energy_hse06_eV": [5.22, 5.17], "electron_affinity_hse06_eV": [4.14, 4.09], "work_function_eV": [4.78, 4.8], "mean_tensile_surface_stress_averaged_over_directions_N_per_m": 0.9, "outer_atoms_move_out_from_slab_middle_A": [{"Si": {"least": -0.93, "greatest": 0.53}, "Ge": 0.47}, {"Si": {"least": -0.57, "greatest": 0.35}, "Ge": 0.46}]}, "structure": {"cell": {"a": 7.762, "b": 8.677, "c": 11.642, "alpha": 107.35, "beta": 90.01, "gamma": 116.57}, "sites": [["Ge", "1a", 0, 0, 0], ["Ge", "1a", 0.0375, 0.5658, 0.1286], ["Ge", "1a", 0.309, 0.1231, 0.747], ["Ge", "1a", 0.4374, 0.3738, 0.2505], ["Ge", "1a", 0.5945, 0.1821, 0.875], ["Ge", "1a", 0.6874, 0.8759, 0.2529], ["Ge", "1a", 0.7506, 0.5036, 0], ["Si", "1a", 0.0639, 0.6243, 0.7502], ["Si", "1a", 0.0932, 0.19, 0.8745], ["Si", "1a", 0.1254, 0.2509, 0.5012], ["Si", "1a", 0.1536, 0.8068, 0.6235], ["Si", "1a", 0.1919, 0.8805, 0.2548], ["Si", "1a", 0.2166, 0.4372, 0.377], ["Si", "1a", 0.2522, 0.4998, 0.9981], ["Si", "1a", 0.2821, 0.0585, 0.1259], ["Si", "1a", 0.3451, 0.687, 0.8748], ["Si", "1a", 0.3745, 0.7493, 0.5008], ["Si", "1a", 0.4083, 0.3161, 0.6234], ["Si", "1a", 0.4684, 0.9411, 0.38], ["Si", "1a", 0.499, 0.9956, 0.0025], ["Si", "1a", 0.5281, 0.5622, 0.1241], ["Si", "1a", 0.5626, 0.6259, 0.7488], ["Si", "1a", 0.6278, 0.2527, 0.5021], ["Si", "1a", 0.657, 0.8115, 0.6237], ["Si", "1a", 0.7219, 0.4376, 0.3766], ["Si", "1a", 0.7805, 0.0645, 0.1269], ["Si", "1a", 0.815, 0.1227, 0.7478], ["Si", "1a", 0.8432, 0.6866, 0.8707], ["Si", "1a", 0.8755, 0.748, 0.5001], ["Si", "1a", 0.9077, 0.3129, 0.6261], ["Si", "1a", 0.9374, 0.3735, 0.2525], ["Si", "1a", 0.9726, 0.9389, 0.3784]], "relaxed_in": "r²SCAN", "starting_structure": "a calculated one from the Open Quantum Materials Database", "slab": {"atoms": 192, "thickness_A": 19.0, "surface_cell": {"a": 7.76, "b": 27.16, "gamma": 98.2}}}, "ground_state": {"method": "r²SCAN", "program": "dft", "energy_above_hull_meV_per_atom": 6, "magnetic_order": "none"}, "notes_on_the_results": {"notes": ["Relaxing forms new Si–Si bonds of 2.43 Å in place of severed ones.", "It moves Si atoms by up to 1.4 Å, so the values are of a face that has rearranged, and may no longer end as it was cut.", "The slab has no gap, because its faces have states of their own or charge passes between them. Moments or a larger reconstruction could open a gap and lower the energy.", "HSE06 was run on a mesh that is coarse for a slab with no gap, so its band edges are less sure.", "The surface stress isn't converged with thickness: a thinner slab gives 0.3 N/m.", "The remaining notes are on the crystal's structure and ground state.", "At its size, the gap in r²SCAN is typically 20 to 40% too narrow, by our tests, and can be under half the real one."]}, "run_times": {"this_property": ["The learned potential PET-OMat, first guess at the structure, which DFT may not use (32 atoms): 11 s on 4 vCPUs (AMD EPYC).", "The learned potential PET-OMat, screening and relaxations of candidate slabs, 4 runs: from 98 s (at most 128 atoms, 1 face) to 8.3 min (at most 128 atoms, 18 faces) on 16 vCPUs, summing to 15 min.", "r²SCAN single point, 26 runs: from 10 s (32 atoms, 6 k-points, cell with vacuum) to 7.0 min (192 atoms, 16 k-points, cell with vacuum) on 16 vCPUs (AMD EPYC), summing to 56 min.", "r²SCAN relaxation in a fixed cell, 10 runs (cell with vacuum): from 23 s (32 atoms, 9 k-points, 6 steps) to 18 min (192 atoms, 10 k-points, 14 steps) on 16 vCPUs (AMD EPYC), summing to 43 min.", "r²SCAN single point with band energies, 4 runs: from 20 s (32 atoms, 24 k-points, bands at 1 k-point) to 77 s (64 atoms, 16 k-points, bands at 20 k-points, cell with vacuum) on 16 vCPUs (AMD EPYC), summing to 3.2 min.", "HSE06 single point with band energies (32 atoms, 18 k-points, bands at 6 k-points): 47 s on 32 vCPUs (AMD EPYC).", "HSE06 single point, 4 runs (cell with vacuum): from 63 s (32 atoms, 6 k-points) to 12 min (128 atoms, 4 k-points) on 16 vCPUs (AMD EPYC), summing to 22 min.", "Together these used 37 vCPU-hours.", "These runs were for 4 cuts of its faces together."]}}